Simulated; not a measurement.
{"formula": "Sc2RuPdGa4", "space_group": "Amm2", "property": "Bader charges", "method": {"name": "r²SCAN, with Bader's analysis of the density", "program": "our DFT code", "known_error": "In our tests on over 100 crystals, our DFT code's and VASP's mean charges of an element differed by 0.01 e in the median, and by about 0.3 e at most, in perchlorates, where our DFT code's match a calculation with all the electrons."}, "notes": ["A Bader charge is not an oxidation state: in a salt it's usually smaller, and in an alloy it also counts how the atoms share the space.", "Our own script averages the atoms' charges, and gives any maximum of the density on a bond between two like atoms of a non-metal or metalloid to those atoms.", "Electrons between the atoms, as in an electride, count as an atom's unless the density has a maximum there."], "values": {"mean_charges_e": {"Sc": 1.59, "Ru": -1.25, "Pd": -1.21, "Ga": -0.18}, "mean_basin_volumes_Å3": {"Sc": 11.5, "Ru": 21.7, "Pd": 21.0, "Ga": 17.0}}, "structure": {"cell": {"a": 6.474, "b": 4.24, "c": 9.74}, "sites": [["Sc", "2a", 0, 0, 0], ["Sc", "2b", 0.5, 0, 0.1636], ["Ru", "2a", 0, 0, 0.28], ["Pd", "2b", 0.5, 0, 0.8768], ["Ga", "4c", 0.199, 0, 0.7079], ["Ga", "4c", 0.3, 0, 0.447]], "relaxed_in": "r²SCAN", "starting_structure": "a calculated one from the Open Quantum Materials Database"}, "ground_state": {"method": "r²SCAN", "program": "our DFT code", "energy_above_hull_meV_per_atom": 38, "magnetic_order": "none"}, "run_times": {"this_property": ["Our DFT code, r²SCAN single point with Bader charges (8 atoms, 648 k-points): 45 s on 4 vCPUs (AMD EPYC)."]}}